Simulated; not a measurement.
{"material": "amorphous Si₇₀Ca₂₄B₆ oxynitride with 16% N", "nominal_atomic_percent": {"B": 2.31, "Ca": 9.22, "N": 9.85, "O": 51.72, "Si": 26.9}, "how_its_cells_were_made": "The learned potential PET-MAD-S 1.6 cooled 6 melts of about 99 atoms (starting temperature 4000 to 4300 K) at 110 to 120 K/ps, with its pressure corrected to DFT's, to 45% of their starting temperature, and then to 300 K in a few ps. VASP, in r²SCAN+rVV10 without spin, then relaxed each glass's atoms and volume at 0 K. Springs kept the hot anions from pairing. So fast a quench leaves more disorder than a real glass has, and the composition may really crystallise or unmix.", "cell": "Number 6 of 6. One cell's values scatter about the glass's.", "atoms_in_the_cell": {"B": 2, "Ca": 9, "N": 10, "O": 51, "Si": 27}, "structure": {"method": "A learned potential's quench, last relaxed in r²SCAN+rVV10 by our DFT code.", "cubic_cell_side_angstrom": 11.056, "positions_angstrom": {"B": [[10.73, 9.43, 5.01], [9.16, 10.97, 7.94]], "Ca": [[8.76, 1.19, 5.06], [9.56, 8.24, 7.04], [7.39, 9.15, 4.09], [5.25, 6.51, 5.48], [2.6, 9.45, 4.89], [1.06, 2.85, 5.46], [3.43, 1.38, 2.19], [5.23, 9.97, 0.78], [6.8, 1.88, 10.29]], "N": [[6.92, 0.4, 3.51], [8.2, 5.72, 10.05], [8.71, 1.14, 7.47], [9.22, 3.08, 3.44], [10.25, 3.42, 6.72], [11.02, 7.51, 1.7], [10.59, 2.06, 9.26], [3.5, 10.48, 6.79], [0.33, 9.4, 3.65], [5.99, 4.02, 9.68]], "O": [[10.48, 10.62, 8.25], [9.2, 9.49, 2.09], [6.67, 8.27, 9.39], [5.13, 8.08, 3.78], [9.92, 5.95, 8.03], [4.05, 5.83, 2.98], [2.2, 4.72, 4.55], [5.55, 1.29, 1.23], [3.97, 3.1, 3.8], [8.21, 7.4, 0.99], [6.73, 6.01, 7.88], [4.97, 4.38, 5.87], [0.45, 10.51, 1.16], [6.04, 5.84, 0.6], [5.16, 8.18, 7.29], [2.54, 8.03, 2.84], [3.82, 4.57, 0.05], [8.33, 9.83, 8.17], [8.95, 7.32, 3.46], [10.54, 4.53, 10.25], [9.44, 9.93, 5.16], [5.76, 10.51, 8.3], [1.65, 8.6, 10.87], [7.57, 7.45, 5.6], [1.65, 5.96, 0.31], [5.62, 1.75, 5.4], [1.67, 0.67, 5.14], [1.48, 1.23, 7.62], [0.73, 6.72, 4.18], [10.58, 2.52, 0.96], [4.72, 6.48, 9.44], [2.98, 7.1, 5.6], [3.27, 2.31, 6.27], [7.06, 10.67, 10.48], [5.94, 10.19, 5.66], [8.16, 1.63, 1.34], [0.35, 8.83, 6.0], [1.39, 0.03, 9.91], [4.18, 0.05, 3.8], [7.5, 5.2, 4.15], [6.6, 3.12, 2.8], [10.16, 0.75, 2.93], [8.25, 4.88, 1.64], [0.93, 5.48, 6.53], [3.08, 10.71, 0.79], [4.55, 7.97, 1.19], [2.36, 3.97, 2.04], [9.65, 5.9, 5.56], [8.27, 3.57, 8.49], [1.61, 3.28, 10.74], [10.64, 7.13, 10.15]], "Si": [[7.0, 9.85, 9.14], [7.25, 4.77, 8.92], [5.0, 9.87, 7.02], [3.24, 4.49, 3.32], [10.58, 10.32, 2.45], [5.56, 0.34, 4.55], [4.53, 2.96, 5.43], [2.59, 0.78, 6.47], [8.4, 6.41, 4.72], [5.12, 5.22, 10.44], [7.92, 4.06, 3.03], [9.83, 5.82, 9.65], [9.47, 2.57, 7.94], [1.77, 6.15, 5.3], [10.42, 5.07, 6.72], [9.56, 2.08, 2.14], [9.37, 7.86, 1.99], [0.77, 7.31, 0.2], [0.49, 0.7, 8.77], [6.76, 1.55, 2.28], [5.8, 7.23, 8.5], [0.93, 7.87, 3.08], [4.15, 7.51, 2.63], [1.71, 10.2, 0.16], [2.31, 4.5, 0.48], [7.63, 5.93, 0.58], [0.0, 3.04, 10.56]]}}, "density": {"method": "The volume that VASP's r²SCAN+rVV10 gave after the learned potential's quench.", "known_error": "It was 4% from the measured density (root mean square) in 45 oxide glasses and dense films.", "g_per_cm3": 2.58}, "thermal_conductivity": {"method": "Calculated by the harmonic theory of Allen and Feldman, in r²SCAN+rVV10 without spin, by our plane-wave PAW DFT code. That relaxed the cell's atoms again at its volume, to 0.003 eV/Å, and found its force constants by perturbation theory, at 500 eV and Γ. They were interpolated to 4×4×4 wavevectors, with the long-ranged forces of the Born charges. A mode's diffusivity sums its couplings to the others by the heat flux, and we gave that sum's delta function a Gaussian's standard deviation of 1.4 meV, which is four spacings of the lower half of the modes. The modes have Bose–Einstein statistics, and the structure is frozen at every temperature. Anharmonicity, the long free paths of sound waves, any electrons' heat and a film's interfaces are left out.", "known_error": "It usually reads low, and it failed its check on films. For about 55 bulk oxide glasses at room temperature, it gave a median 0.8 of the measured value, and 0.65 to 1.1 for eight in ten. About a quarter of those were measured as diffusivities, which we multiplied by our own heat capacities. For 19 oxide and nitride films the median was 0.8 too, but that range was 0.5 to 1.6, and it predicted the changes between one laboratory's films no better than assuming none. In–Zn and In–Ga–Zn oxides read 0.45 to 0.75, and no oxide of Hf or Zr could be checked. Other temperatures are nearly unchecked, and the cold values can be much lower still, as Si₃N₄'s was at 100 K.", "at_300_k_w_per_m_k": 0.887, "along_x_y_and_z_at_300_k_w_per_m_k": [0.864, 0.993, 0.804], "by_temperature_w_per_m_k": {"100 K": 0.451, "150 K": 0.622, "200 K": 0.74, "250 K": 0.824, "300 K": 0.887, "400 K": 0.973, "500 K": 1.03, "600 K": 1.06}}, "dielectric_response": {"method": "Perturbation theory in r²SCAN+rVV10 by our DFT code, on a shifted 2×2×2 mesh, with the ions' part from the harmonic modes at Γ. One soft mode can dominate that part in a cell.", "known_error": "These weren't themselves checked against measurements. In 356 oxide cells both constants were a median 2% above those of a method in VASP, whose static constant erred by about 25% against measured oxides. That one was 1.6 to 1.8 times too high for five of nine films with much La or Zr, and only 0.4 to 0.6 of the four highest measured constants, those of Nb₂O₅, SrTa₂O₆, LaLuO₃ and a bismuth borate.", "electronic_dielectric_constant": 2.62, "static_dielectric_constant": 7.57, "mean_born_charges_e": {"B": 1.87, "Ca": 2.35, "N": -2.05, "O": -1.76, "Si": 3.16}}, "run_times": ["r²SCAN+rVV10 relaxation, perturbation theory with a field and Allen–Feldman sums in our DFT code (99 atoms): 412 s on 16 vCPUs (AMD EPYC)."]}